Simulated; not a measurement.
{"subject": "Diffusion of S along the coincidence interface of Ir(111) with Ta-terminated WC-type TaN(0001)", "series": ["Solutes and the host's own atoms diffusing along the coincidence interface of Ir(111) with Ta-terminated WC-type TaN(0001), in which the moving element changes", "Diffusion of S along interfaces of Ir (fcc), in which the liner or cap changes"], "method": "Plane-wave PAW r²SCAN, at a cutoff of 570 eV, with no spin–orbit coupling, zero-point energy, tunnelling or entropy. The periodic cell has 187 sites and one defect, 10.9 Å from its images. Its size is fixed, as are the atoms at its second interface, 13.4 Å away through the Ir and 10.9 Å on the other side. The perfect crystal's cell has 108 sites, and meshes that are about as dense. A learned potential proposed the defect's forms and the hops between them, some of several atoms at once, from 4.5 Å into the Ir, where heights are negative, to 1.0 Å beyond the interface. The guest wasn't tried on the sites of the TaN or inside that, where it may lie lower. An optimiser of ours then relaxed on r²SCAN's forces the forms that might be lowest, and the forms and saddles of the lowest routes, aiming at 0.03 eV/Å, on 4 k-points and with a Gaussian smearing of 0.25 eV. Those runs had no spin. It passed by those of the host's hops that the potential, corrected by the case's DFT results, put about 0.3 eV or more under their route's top. For some lesser hop it found only a path that stays under the route's top, and no saddle. Hops in which atoms pass from site to site in a ring round the cell were left out. Each relaxed hop was traced from end to end, in steps that move no atom by more than about 1 Å, so a short one may have no points but its ends and its top. No frequencies were calculated. Each energy is a single point on 25 k-points, with a search for lower electronic states, extrapolated from a smearing of 0.15 eV. There the program solves a few k-points and interpolates to the rest, and the search's trials take a coarser mesh. The other methods are such single points on r²SCAN's deciding structures, on 25 k-points, scaled to their own volume of Ir: PBEsol (480 eV, lengths × 0.9959) and RPBE (480 eV, lengths × 1.011). Lengths, charges and moments are r²SCAN's. A route is a chain of hops that carries S on without end, at least partly along the named direction, and its migration barrier is its highest point over that defect's lowest form. A guest and its vacancy or extra atom travel together, within about half the cell's width, so routes on which they part are left out. Each activation energy counts from the lowest state in its own cell, so where the interface binds the mover it can have a higher one than the crystal and still carry more. An activation energy adds the cost of forming that defect from the lowest state of S in the same cell, with the host's atoms taken from or given to the perfect crystal.", "known_errors": "In random cases without a gap, a second search, twice as hard and on another potential, changed the easiest direction's value by 0.03 eV on average (2% of the mean value), and by over 0.1 eV in 4 of 32, and the other direction's by 0.02 eV on average (1% of the mean value), and by over 0.1 eV in 3 of 32. In tests, mostly of metals' grain boundaries, a new search in a cell of about twice the area changed the easiest direction's value by 0.15 eV on average (8% of the mean value), and by over 0.1 eV in 7 of 12, and the other direction's by 0.13 eV on average (6% of the mean value), and by over 0.1 eV in 3 of 11. One ordered boundary or interface at 0 K isn't a real one, which is more disordered and has many routes.", "lab_check": "This sort missed its lab check, of activation energies along wires' interfaces. Differences between liners or caps were off by 0.39 eV, or 128% of their measured size. Real liners and caps are often amorphous, and ours are crystals.", "clean_interface": {"method": "r²SCAN", "surface_cells_of_wire_and_partner": [16, 13], "angle_between_their_shortest_lattice_vectors_deg": 13.9, "wire_strain_percent": 0, "partner_principal_strains_percent": [2.7, 2.7], "wire_thickness_A": 13.4, "partner_thickness_A": 10.9, "wire_atoms_in_a_full_layer": 16, "wire_atoms_added_at_the_interface": 0, "wires_outer_layers": [{"atoms": 16, "spacing_from_the_partners_first_layer_A": 2.27}], "pairs_across_the_interface": {"Ir-N": {"shortest_A": 3.61}, "Ir-Ta": {"shortest_A": 2.5, "within_3.73_A": {"pairs_per_nm2": 52.7, "mean_A": 3.01}}}, "work_of_separation_J_m2": 6.1, "work_of_parting_one_layer_within_the_wire_J_m2": 3.76, "found_by": "learned potentials' searches over translations and the number of the wire's atoms, with the lowest forms relaxed in r²SCAN. The orientation and termination were chosen, and the interface was kept sharp."}, "doubts": ["Some of these results are doubtful; see the notes after them."], "in_the_perfect_crystal": [{"defect": "S on a site", "searched": {"PET-MAD": {"starts": 5, "forms": 2}, "r²SCAN": {"forms": 2}}, "forms": [{"form": "A", "S": {"neighbours_A": {"Ir": [2.34, 2.34, 2.35, 2.35]}, "next_atom_beyond_those_A": 2.83, "Voronoi_volume_A3": 14.2, "from_the_nearest_Ir_site_A": 0.62, "Bader_charge_e": -0.19}, "over_the_lowest_form_eV": {"r²SCAN": 0.0}}, {"form": "B", "S": {"neighbours_A": {"Ir": [2.3, 2.31, 2.31]}, "next_atom_beyond_those_A": 2.79, "Voronoi_volume_A3": 14.3, "from_the_nearest_Ir_site_A": 0.58, "Bader_charge_e": -0.17}, "over_the_lowest_form_eV": {"r²SCAN": 0.07}}], "lowest_form_over_the_lowest_state_of_S_here_eV": {"r²SCAN": 0.0, "PBEsol": 0.0, "RPBE": 0.0}}, {"defect": "S in place of Ir, with one Ir vacancy", "searched": {"PET-MAD": {"starts": 20, "forms": 9, "paths": 128}, "r²SCAN": {"forms": 2, "paths": 5, "further_tops_looked_at": 1}}, "forms": [{"form": "A", "S": {"neighbours_A": {"Ir": [2.35, 2.35, 2.35, 2.35]}, "next_atom_beyond_those_A": 2.92, "Voronoi_volume_A3": 16.8, "from_the_nearest_Ir_site_A": 0.96, "Bader_charge_e": -0.24}, "emptiest_Ir_site_before_it_was_emptied": {"neighbours_A": {"Ir": [2.72, 2.72, 2.72, 2.72, 2.72, 2.72, 2.72, 2.72, 2.72, 2.72, 2.72, 2.72]}, "next_atom_beyond_those_A": 3.84, "Voronoi_volume_A3": 14.2}, "nearest_atom_to_that_site_now_A": 1.76, "S_to_that_A": 1.76, "over_the_lowest_form_eV": {"r²SCAN": 0.0}}, {"form": "B", "S": {"neighbours_A": {"Ir": [2.27, 2.27, 2.5, 2.5]}, "next_atom_beyond_those_A": 2.82, "Voronoi_volume_A3": 15.8, "from_the_nearest_Ir_site_A": 0.6, "Bader_charge_e": -0.19}, "emptiest_Ir_site_before_it_was_emptied": {"neighbours_A": {"Ir": [2.72, 2.72, 2.72, 2.72, 2.72, 2.72, 2.72, 2.72, 2.72, 2.72, 2.72, 2.72]}, "next_atom_beyond_those_A": 3.84, "Voronoi_volume_A3": 14.2}, "nearest_atom_to_that_site_now_A": 2.52, "S_to_that_A": 2.52, "over_the_lowest_form_eV": {"r²SCAN": 0.45}}], "lowest_form_over_the_lowest_state_of_S_here_eV": {"r²SCAN": 0.74, "PBEsol": 1.05, "RPBE": 0.8}, "main_hops": [{"hop": 1, "between_forms": ["B", "A"], "atoms_that_move_A": [["Ir", 2.68]], "Ir_at_the_top": {"neighbours_A": {"S": [2.28], "Ir": [2.53, 2.57, 2.59, 2.8, 2.84, 2.86]}, "next_atom_beyond_those_A": 3.28, "Voronoi_volume_A3": 17.6, "Bader_charge_e": 0.11}, "top_over_its_two_ends_eV": {"r²SCAN": [1.52, 1.97]}, "top_over_the_lowest_form_eV": {"r²SCAN": 1.97}}], "lowest_route_in_any_direction": {"hops_in_a_repeat": 7, "repeat_A": 2.72, "highest_hop": 1, "migration_barrier_eV": {"r²SCAN": 1.97, "PBEsol": 1.97, "RPBE": 1.83}}}, {"defect": "S as an interstitial, or on a site beside an interstitial Ir atom", "not_calculated": "The learned potential put this defect's forms, and any routes that it found, over 1 eV above another's."}], "at_the_interface": [{"defect": "S on a site", "searched": {"PET-MAD": {"starts": 28, "forms": 15}, "r²SCAN": {"forms": 3}}, "forms": [{"form": "A", "S": {"height_A": -0.41, "neighbours_A": {"Ir": [2.2, 2.22], "Ta": [2.27, 2.43, 2.56]}, "next_atom_beyond_those_A": 3.02, "Voronoi_volume_A3": 14.8, "from_the_nearest_Ir_site_A": 1.27, "Bader_charge_e": -0.82}, "over_the_lowest_form_eV": {"r²SCAN": 0.0}}]}, {"defect": "S in place of Ir, with one Ir vacancy", "searched": {"PET-MAD": {"starts": 292, "forms": 344, "paths": 892}, "r²SCAN": {"forms": 25, "paths": 17, "further_tops_looked_at": 52}}, "forms": [{"form": "A", "S": {"height_A": -0.83, "neighbours_A": {"Ir": [2.39, 2.4, 2.61], "Ta": [2.4, 2.43]}, "next_atom_beyond_those_A": 3.24, "Voronoi_volume_A3": 17.1, "from_the_nearest_Ir_site_A": 1.23, "Bader_charge_e": -0.79}, "emptiest_Ir_site_before_it_was_emptied": {"height_A": -1.29, "neighbours_A": {"Ta": [2.5], "Ir": [2.66, 2.66, 2.66, 2.69, 2.69, 2.7, 2.71, 2.74, 2.76]}, "next_atom_beyond_those_A": 3.48, "Voronoi_volume_A3": 14.7}, "nearest_atom_to_that_site_now_A": 1.62, "S_to_that_A": 1.62, "over_the_lowest_form_eV": {"r²SCAN": 0.0}}, {"form": "B", "S": {"height_A": -0.65, "neighbours_A": {"Ir": [2.36, 2.63, 2.83], "Ta": [2.41, 2.41, 2.68]}, "next_atom_beyond_those_A": 3.22, "Voronoi_volume_A3": 17.6, "from_the_nearest_Ir_site_A": 1.3, "Bader_charge_e": -0.84}, "emptiest_Ir_site_before_it_was_emptied": {"height_A": -1.16, "neighbours_A": {"Ta": [2.52, 3.09, 3.21], "Ir": [2.65, 2.66, 2.72, 2.73, 2.74, 2.77, 2.77, 2.78, 2.82]}, "next_atom_beyond_those_A": 3.81, "Voronoi_volume_A3": 15.0}, "nearest_atom_to_that_site_now_A": 1.61, "S_to_that_A": 1.61, "over_the_lowest_form_eV": {"r²SCAN": 0.07}}, {"form": "C", "S": {"height_A": -0.71, "neighbours_A": {"Ir": [2.25, 2.28, 2.35, 2.35], "Ta": [2.52, 2.61, 2.68]}, "next_atom_beyond_those_A": 2.95, "Voronoi_volume_A3": 12.9, "from_the_nearest_Ir_site_A": 0.67, "Bader_charge_e": -0.75}, "emptiest_Ir_site_before_it_was_emptied": {"height_A": -1.1, "neighbours_A": {"Ir": [2.63, 2.69, 2.69, 2.73, 2.76, 2.77, 2.78, 2.81, 2.9], "Ta": [2.71, 2.72, 3.11]}, "next_atom_beyond_those_A": 3.87, "Voronoi_volume_A3": 14.9}, "nearest_atom_to_that_site_now_A": 1.68, "S_to_that_A": 2.98, "host_atoms_well_off_their_sites": 2, "over_the_lowest_form_eV": {"r²SCAN": 1.76}}, {"form": "D", "S": {"height_A": -1.13, "neighbours_A": {"Ir": [2.27, 2.28, 2.35, 2.5], "Ta": [2.41]}, "next_atom_beyond_those_A": 3.1, "Voronoi_volume_A3": 15.5, "from_the_nearest_Ir_site_A": 1.32, "Bader_charge_e": -0.48}, "emptiest_Ir_site_before_it_was_emptied": {"height_A": -1.16, "neighbours_A": {"Ta": [2.52, 3.09, 3.21], "Ir": [2.65, 2.66, 2.72, 2.73, 2.74, 2.77, 2.77, 2.78, 2.82]}, "next_atom_beyond_those_A": 3.81, "Voronoi_volume_A3": 15.0}, "nearest_atom_to_that_site_now_A": 1.45, "S_to_that_A": 3.59, "host_atoms_well_off_their_sites": 2, "over_the_lowest_form_eV": {"r²SCAN": 1.94}}], "lowest_form_over_the_lowest_state_of_S_here_eV": {"r²SCAN": 0.0, "PBEsol": 0.0, "RPBE": 0.0}, "main_hops": [{"hop": 1, "between_forms": ["D", "C"], "atoms_that_move_A": [["Ir", 2.36], ["S", 1.17]], "S_at_the_top": {"height_A": -0.76, "neighbours_A": {"Ir": [2.26, 2.27, 2.3], "Ta": [2.47, 2.63, 2.79]}, "next_atom_beyond_those_A": 2.91, "Voronoi_volume_A3": 14.3, "Bader_charge_e": -0.7}, "top_over_its_two_ends_eV": {"r²SCAN": [0.96, 1.14]}, "top_over_the_lowest_form_eV": {"r²SCAN": 2.9}}], "lowest_route_along_[-101]": {"hops_in_a_repeat": 21, "repeat_A": {"[-101]": 5.44, "[1-21]": 9.42}, "highest_hop": 1, "migration_barrier_eV": {"r²SCAN": 2.9, "PBEsol": 2.99, "RPBE": 2.62}}, "lowest_route_along_[1-21]": {"hops_in_a_repeat": 21, "repeat_A": {"[-101]": 5.44, "[1-21]": 9.42}, "highest_hop": 1, "migration_barrier_eV": {"r²SCAN": 2.9, "PBEsol": 2.99, "RPBE": 2.62}}}, {"defect": "S as an interstitial, or on a site beside an interstitial Ir atom", "searched": {"PET-MAD": {"starts": 199, "forms": 61, "paths": 591}, "r²SCAN": {"forms": 6, "paths": 5, "further_tops_looked_at": 14}}, "forms": [{"form": "A", "S": {"height_A": 0.27, "neighbours_A": {"Ta": [2.3, 2.3, 2.31], "Ir": [2.34, 2.34, 2.34]}, "next_atom_beyond_those_A": 2.96, "Voronoi_volume_A3": 12.7, "from_the_nearest_Ir_site_A": 2.2, "Bader_charge_e": -0.89}, "over_the_lowest_form_eV": {"r²SCAN": 0.0}}, {"form": "B", "S": {"height_A": 0.22, "neighbours_A": {"Ir": [2.23, 2.25, 2.46], "Ta": [2.27, 2.29, 2.38]}, "next_atom_beyond_those_A": 2.86, "Voronoi_volume_A3": 12.3, "from_the_nearest_Ir_site_A": 1.95, "Bader_charge_e": -0.9}, "over_the_lowest_form_eV": {"r²SCAN": 0.77}}, {"form": "C", "S": {"height_A": -0.03, "neighbours_A": {"Ir": [2.08, 2.17, 2.47], "Ta": [2.19, 2.26, 2.43]}, "next_atom_beyond_those_A": 2.76, "Voronoi_volume_A3": 11.6, "from_the_nearest_Ir_site_A": 1.42, "Bader_charge_e": -0.88}, "over_the_lowest_form_eV": {"r²SCAN": 2.43}}], "main_hops": [{"hop": 1, "between_forms": ["one that isn't listed", "one that isn't listed"], "atoms_that_move_A": [["S", 2.58]], "S_at_the_top": {"height_A": 0.34, "neighbours_A": {"Ir": [2.13, 2.42], "Ta": [2.22, 2.27, 2.35], "N": [2.57]}, "next_atom_beyond_those_A": 2.87, "Voronoi_volume_A3": 12.4, "Bader_charge_e": -0.89}, "top_over_the_lowest_form_eV": {"r²SCAN": 2.85}}, {"hop": 2, "between_forms": ["C", "B"], "atoms_that_move_A": [["S", 1.81]], "S_at_the_top": {"height_A": 0.21, "neighbours_A": {"Ir": [2.1, 2.41, 2.57], "Ta": [2.18, 2.28, 2.39], "N": [2.65]}, "next_atom_beyond_those_A": 3.13, "Voronoi_volume_A3": 12.2, "Bader_charge_e": -0.92}, "top_over_its_two_ends_eV": {"r²SCAN": [0.54, 2.2]}, "top_over_the_lowest_form_eV": {"r²SCAN": 2.97}}], "lowest_route_along_[-101]": {"hops_in_a_repeat": 8, "repeat_A": {"[-101]": 5.44, "[1-21]": 9.42}, "highest_hop": 2, "migration_barrier_eV": {"r²SCAN": 2.97, "PBEsol": 2.85, "RPBE": 2.72}}, "lowest_route_along_[1-21]": {"hops_in_a_repeat": 8, "repeat_A": {"[-101]": 5.44, "[1-21]": 9.42}, "highest_hop": 2, "migration_barrier_eV": {"r²SCAN": 2.97, "PBEsol": 2.85, "RPBE": 2.72}}}], "result": {"in the perfect crystal": {"carried_in_r²SCAN_by": "S in place of Ir, with one Ir vacancy", "activation_energy_eV": {"r²SCAN": 2.72, "PBEsol": 3.02, "RPBE": 2.62}}, "along [-101]": {"carried_in_r²SCAN_by": "S in place of Ir, with one Ir vacancy", "activation_energy_eV": {"r²SCAN": 2.9, "PBEsol": 2.99, "RPBE": 2.62}}, "along [1-21]": {"carried_in_r²SCAN_by": "S in place of Ir, with one Ir vacancy", "activation_energy_eV": {"r²SCAN": 2.9, "PBEsol": 2.99, "RPBE": 2.62}}, "segregation_energy_eV_negative_if_bound": {"r²SCAN": -1.53, "PBEsol": -1.28, "RPBE": -1.28}, "easiest_top_over_the_lowest_state_in_the_perfect_crystal_eV": {"r²SCAN": 1.37, "PBEsol": 1.7, "RPBE": 1.34}, "easiest_direction_less_the_perfect_crystal_eV": {"r²SCAN": 0.18, "PBEsol": -0.03, "RPBE": -0.01}, "agreement": "In r²SCAN the activation energy is higher along the interface. In PBEsol and RPBE the difference is within 0.05 eV of zero. They span 0.21 eV, or 117% of the largest.", "with_the_segregation_energy_counted": {"about": "That difference plus the segregation energy is the change in the activation energy of the flux of S, while it's dilute and in equilibrium with the perfect crystal. A strongly bound one soon fills its sites, and then gains less.", "easiest_direction_less_the_perfect_crystal_eV": {"r²SCAN": -1.35, "PBEsol": -1.31, "RPBE": -1.29}, "agreement": "The methods agree on the sign. In r²SCAN, PBEsol and RPBE that flux has a lower activation energy along the interface. They span 0.06 eV, or 4% of the largest."}, "log10_rates": {"about": "The common logarithm of (kT/h) exp(−E/kT), per second, with that activation energy as E. The prefactor is assumed, and entropies and correlation are left out, so it may be off by a few powers of ten.", "at_100_C": {"easiest direction": {"r²SCAN": -26.3, "PBEsol": -27.5, "RPBE": -22.5, "spread": 5.0}, "perfect crystal": {"r²SCAN": -23.8, "PBEsol": -27.9, "RPBE": -22.5, "spread": 5.4}}, "at_400_C": {"easiest direction": {"r²SCAN": -8.6, "PBEsol": -9.2, "RPBE": -6.5, "spread": 2.7}, "perfect crystal": {"r²SCAN": -7.2, "PBEsol": -9.5, "RPBE": -6.5, "spread": 3.0}}}}, "structures": {"of": "S in place of Ir, with one Ir vacancy, at the interface, relaxed in r²SCAN", "cell_A": [[10.8748, 0.0, 0.0], [-5.4374, 9.4178, 0.0], [-5.4374, 3.1393, 24.319]], "interface_at_z_A": 12.16, "symbols": "N N N N N N N N N N N N N Ta Ta Ta Ta Ta Ta Ta Ta Ta Ta Ta Ta Ta Ir Ir Ir Ir Ir Ir Ir Ir Ir Ir Ir Ir Ir Ir Ir Ir Ta Ta Ta Ta Ta Ta Ta Ta Ta Ta Ta Ta Ta N N N N N N N N N N N N N Ta Ta Ta Ta Ta Ta Ta Ta Ta Ta Ta Ta Ta N N N N N N N N N N N N N Ta Ta Ta Ta Ta Ta Ta Ta Ta Ta Ta Ta Ta Ir Ir Ir Ir Ir Ir Ir Ir Ir Ir Ir Ir Ir Ir Ir Ir Ir Ir Ir Ir Ir Ir Ir Ir Ir Ir Ir Ir Ir Ir Ir Ir Ir Ir Ir Ir Ir Ir Ir Ir Ir Ir Ir Ir Ir Ir Ir Ir Ir Ir Ir Ir Ir Ir Ir Ir Ir Ir Ir Ir Ir Ir Ir Ir Ir Ir Ir Ir Ir Ir Ir Ir Ir Ir Ir Ir Ir Ir S", "lowest_form_A": [[-4.27, 4.31, 20.46], [-6.35, 6.48, 20.42], [3.69, 3.58, 20.42], [2.5, 8.65, 20.42], [1.63, 5.77, 20.4], [0.8, 2.9, 20.42], [0.4, 10.81, 20.46], [-0.44, 7.93, 20.42], [-1.3, 5.08, 20.42], [-7.56, 11.61, 20.46], [-2.55, 10.1, 20.45], [-3.4, 7.22, 20.45], [-5.48, 9.41, 20.45], [-2.58, 3.98, 21.91], [-4.75, 5.97, 21.91], [5.28, 3.02, 21.91], [-6.69, 8.13, 21.9], [3.24, 5.23, 21.88], [-3.04, 11.8, 21.9], [-8.69, 10.31, 21.91], [1.29, 7.44, 21.88], [0.36, 4.65, 21.88], [-5.88, 11.2, 21.91], [-0.79, 9.56, 21.91], [-1.69, 6.8, 21.9], [-3.81, 8.91, 21.89], [-5.08, 3.49, 24.31], [-6.48, 5.9, 24.12], [-8.05, 8.19, 24.1], [-9.35, 10.52, 24.31], [-2.43, 3.3, 24.31], [-3.69, 5.77, 24.18], [-5.12, 8.14, 24.12], [-6.58, 10.38, 24.18], [0.36, 3.32, 24.12], [-1.06, 5.6, 24.1], [-2.48, 8.16, 24.12], [-3.82, 10.44, 24.12], [3.12, 3.53, 24.1], [1.63, 5.77, 24.04], [0.14, 8.1, 24.12], [-1.15, 10.58, 24.18], [-2.56, 4.04, 13.3], [-4.74, 6.05, 13.3], [5.34, 3.21, 13.17], [4.17, 8.22, 13.28], [3.24, 5.26, 13.31], [2.41, 2.41, 13.28], [2.16, 10.41, 13.14], [1.31, 7.48, 13.31], [0.35, 4.66, 13.33], [-0.48, 1.79, 13.28], [-0.82, 9.6, 13.3], [-1.69, 6.84, 13.3], [-3.8, 8.94, 13.29], [-4.26, 4.38, 14.73], [4.52, 6.53, 14.76], [3.7, 3.61, 14.74], [2.49, 8.72, 14.73], [1.63, 5.8, 14.79], [0.8, 2.92, 14.76], [0.38, 10.89, 14.67], [-0.44, 7.96, 14.78], [-1.3, 5.11, 14.78], [-2.14, 2.21, 14.7], [-2.54, 10.14, 14.73], [-3.4, 7.26, 14.74], [-5.48, 9.45, 14.73], [-2.57, 3.88, 16.15], [-4.66, 6.04, 16.16], [5.39, 3.14, 16.12], [-6.74, 8.23, 16.15], [3.3, 5.31, 16.16], [2.47, 2.41, 16.15], [2.05, 10.4, 16.11], [1.22, 7.5, 16.16], [0.37, 4.6, 16.17], [-5.9, 11.12, 16.15], [-0.87, 9.66, 16.15], [-1.72, 6.77, 16.17], [-3.81, 8.94, 16.16], [-4.24, 4.34, 17.59], [-6.32, 6.52, 17.59], [3.73, 3.6, 17.58], [2.47, 8.71, 17.58], [1.63, 5.79, 17.59], [0.79, 2.89, 17.59], [0.38, 10.86, 17.57], [-0.46, 7.97, 17.59], [-1.32, 5.07, 17.6], [-7.58, 11.59, 17.58], [-2.55, 10.13, 17.59], [-3.4, 7.24, 17.6], [-5.48, 9.42, 17.59], [-2.57, 3.86, 19.03], [-4.66, 6.02, 19.03], [5.39, 3.11, 19.02], [-6.73, 8.2, 19.02], [3.3, 5.29, 19.02], [-2.97, 11.81, 19.02], [-8.82, 10.38, 19.02], [1.22, 7.48, 19.02], [0.37, 4.58, 19.02], [-5.9, 11.11, 19.03], [-0.87, 9.64, 19.03], [-1.72, 6.75, 19.03], [-3.81, 8.92, 19.03], [-3.81, 8.89, 2.2], [0.28, 1.88, 2.15], [-1.12, 4.2, 2.12], [-2.5, 6.52, 2.14], [-1.05, 8.85, 2.15], [3.03, 1.79, 2.14], [1.65, 4.18, 2.11], [0.26, 6.51, 2.11], [1.66, 8.9, 2.11], [5.73, 1.8, 2.1], [4.35, 4.14, 2.11], [2.98, 6.55, 2.1], [4.36, 8.94, 2.14], [8.43, 1.86, 2.1], [7.04, 4.16, 2.1], [5.66, 6.52, 2.14], [-2.44, 8.08, 4.36], [1.64, 1.04, 4.37], [0.27, 3.4, 4.35], [-1.1, 5.73, 4.34], [0.28, 8.08, 4.34], [4.36, 1.01, 4.34], [3.0, 3.38, 4.34], [1.64, 5.74, 4.36], [2.99, 8.09, 4.33], [7.08, 1.02, 4.33], [5.7, 3.37, 4.33], [4.33, 5.72, 4.33], [-5.18, 8.08, 4.36], [-1.08, 1.04, 4.34], [-2.46, 3.39, 4.33], [-3.83, 5.72, 4.34], [-1.07, 7.3, 6.57], [-2.44, 9.66, 6.57], [1.62, 2.61, 6.56], [0.27, 4.95, 6.58], [1.63, 7.29, 6.59], [0.27, 9.65, 6.57], [4.35, 2.59, 6.57], [2.99, 4.94, 6.59], [4.34, 7.27, 6.57], [2.98, 9.62, 6.54], [7.07, 2.58, 6.54], [5.72, 4.93, 6.56], [-3.8, 7.28, 6.56], [-5.17, 9.64, 6.56], [-1.09, 2.58, 6.54], [-2.43, 4.94, 6.56], [0.26, 6.49, 8.81], [-1.1, 8.88, 8.79], [2.98, 1.83, 8.74], [1.64, 4.15, 8.8], [3.0, 6.51, 8.82], [1.6, 8.86, 8.8], [5.73, 1.8, 8.82], [4.39, 4.17, 8.81], [5.75, 6.47, 8.79], [4.34, 8.82, 8.76], [8.43, 1.74, 8.72], [7.09, 4.12, 8.76], [-2.44, 6.5, 8.77], [-3.82, 8.85, 8.75], [0.25, 1.75, 8.77], [-1.07, 4.11, 8.77], [1.61, 5.72, 11.17], [0.13, 7.99, 11.08], [-1.19, 10.44, 10.98], [3.05, 3.45, 11.03], [4.37, 5.74, 11.04], [2.84, 8.09, 11.07], [-3.74, 5.62, 11.03], [-5.16, 8.02, 11.07], [-6.58, 10.31, 10.98], [-2.44, 3.21, 10.91], [-1.09, 5.54, 11.13], [-2.48, 8.08, 11.05], [-3.85, 10.42, 11.07], [0.31, 3.29, 11.08], [0.93, 11.48, 11.33]], "top_of_the_easiest_route_A": [[-4.27, 4.31, 20.46], [-6.35, 6.48, 20.42], [3.69, 3.58, 20.42], [2.5, 8.65, 20.42], [1.63, 5.77, 20.4], [0.8, 2.9, 20.42], [0.4, 10.81, 20.46], [-0.44, 7.93, 20.42], [-1.3, 5.08, 20.42], [-7.56, 11.61, 20.46], [-2.55, 10.1, 20.45], [-3.4, 7.22, 20.45], [-5.48, 9.41, 20.45], [-2.58, 3.98, 21.91], [-4.75, 5.97, 21.91], [5.28, 3.02, 21.91], [-6.69, 8.13, 21.9], [3.24, 5.23, 21.88], [-3.04, 11.8, 21.9], [-8.69, 10.31, 21.91], [1.29, 7.44, 21.88], [0.36, 4.65, 21.88], [-5.88, 11.2, 21.91], [-0.79, 9.56, 21.91], [-1.69, 6.8, 21.9], [-3.81, 8.91, 21.89], [-5.08, 3.49, 24.31], [-6.48, 5.9, 24.12], [-8.05, 8.19, 24.1], [-9.35, 10.52, 24.31], [-2.43, 3.3, 24.31], [-3.69, 5.77, 24.18], [-5.12, 8.14, 24.12], [-6.58, 10.38, 24.18], [0.36, 3.32, 24.12], [-1.06, 5.6, 24.1], [-2.48, 8.16, 24.12], [-3.82, 10.44, 24.12], [3.12, 3.53, 24.1], [1.63, 5.77, 24.04], [0.14, 8.1, 24.12], [-1.15, 10.58, 24.18], [-2.55, 3.87, 13.23], [-4.66, 5.95, 13.33], [5.33, 3.04, 13.24], [4.22, 8.13, 13.31], [3.29, 5.27, 13.31], [2.46, 2.39, 13.22], [2.21, 10.22, 13.32], [1.28, 7.44, 13.34], [0.38, 4.57, 13.3], [-0.36, 1.62, 13.28], [-0.76, 9.62, 13.34], [-1.68, 6.73, 13.3], [-3.78, 8.83, 13.34], [-4.22, 4.27, 14.73], [4.58, 6.46, 14.79], [3.72, 3.56, 14.73], [2.52, 8.62, 14.81], [1.65, 5.75, 14.79], [0.82, 2.86, 14.75], [0.42, 10.79, 14.76], [-0.43, 7.91, 14.78], [-1.3, 5.04, 14.73], [-2.09, 2.12, 14.72], [-2.5, 10.08, 14.74], [-3.37, 7.18, 14.79], [-5.43, 9.36, 14.77], [-2.54, 3.81, 16.14], [-4.63, 5.98, 16.18], [5.41, 3.08, 16.15], [-6.7, 8.16, 16.18], [3.32, 5.26, 16.16], [2.49, 2.36, 16.14], [2.08, 10.34, 16.17], [1.24, 7.43, 16.18], [0.39, 4.54, 16.16], [-5.87, 11.07, 16.16], [-0.85, 9.61, 16.18], [-1.7, 6.71, 16.17], [-3.78, 8.89, 16.18], [-4.22, 4.29, 17.6], [-6.3, 6.48, 17.6], [3.74, 3.57, 17.59], [2.49, 8.66, 17.61], [1.64, 5.75, 17.6], [0.81, 2.86, 17.59], [0.4, 10.82, 17.6], [-0.45, 7.93, 17.6], [-1.3, 5.03, 17.59], [-7.56, 11.56, 17.6], [-2.53, 10.1, 17.6], [-3.38, 7.2, 17.61], [-5.46, 9.38, 17.61], [-2.55, 3.84, 19.03], [-4.65, 6.0, 19.04], [5.4, 3.1, 19.03], [-6.72, 8.18, 19.04], [3.31, 5.27, 19.02], [-2.96, 11.79, 19.02], [-8.81, 10.36, 19.04], [1.23, 7.45, 19.02], [0.38, 4.56, 19.02], [-5.89, 11.09, 19.03], [-0.86, 9.62, 19.04], [-1.72, 6.73, 19.03], [-3.8, 8.9, 19.04], [-3.82, 8.93, 2.2], [0.27, 1.92, 2.13], [-1.14, 4.23, 2.1], [-2.51, 6.56, 2.13], [-1.06, 8.89, 2.14], [3.01, 1.82, 2.13], [1.64, 4.22, 2.09], [0.24, 6.56, 2.09], [1.64, 8.95, 2.1], [5.72, 1.84, 2.1], [4.33, 4.19, 2.1], [2.96, 6.6, 2.08], [4.34, 8.98, 2.13], [8.41, 1.9, 2.1], [7.02, 4.21, 2.1], [5.63, 6.56, 2.13], [-2.46, 8.15, 4.35], [1.6, 1.1, 4.36], [0.25, 3.47, 4.32], [-1.1, 5.8, 4.32], [0.27, 8.14, 4.33], [4.33, 1.08, 4.33], [2.95, 3.45, 4.33], [1.62, 5.81, 4.31], [2.97, 8.15, 4.33], [7.05, 1.08, 4.32], [5.65, 3.44, 4.31], [4.29, 5.8, 4.31], [-5.2, 8.15, 4.36], [-1.11, 1.1, 4.34], [-2.47, 3.46, 4.31], [-3.85, 5.8, 4.32], [-1.1, 7.37, 6.56], [-2.5, 9.74, 6.56], [1.57, 2.68, 6.56], [0.28, 5.03, 6.55], [1.6, 7.38, 6.59], [0.23, 9.73, 6.52], [4.3, 2.68, 6.53], [2.96, 5.04, 6.57], [4.3, 7.38, 6.57], [2.93, 9.73, 6.54], [7.01, 2.67, 6.48], [5.67, 5.04, 6.5], [-3.83, 7.37, 6.53], [-5.22, 9.72, 6.57], [-1.12, 2.66, 6.53], [-2.46, 5.02, 6.49], [0.22, 6.58, 8.82], [-1.15, 8.97, 8.72], [2.91, 1.88, 8.73], [1.63, 4.23, 8.83], [2.96, 6.62, 8.82], [1.55, 8.96, 8.76], [5.61, 1.86, 8.72], [4.36, 4.25, 8.72], [5.7, 6.59, 8.76], [4.26, 8.98, 8.81], [8.32, 1.92, 8.67], [7.0, 4.25, 8.63], [-2.48, 6.58, 8.69], [-3.87, 8.92, 8.76], [0.22, 1.86, 8.8], [-1.09, 4.25, 8.67], [1.67, 5.86, 11.16], [-0.1, 8.02, 11.18], [3.4, 3.8, 11.13], [4.44, 6.53, 11.21], [2.51, 8.46, 11.2], [1.27, 11.17, 11.19], [8.4, 3.6, 10.67], [-4.82, 4.42, 11.19], [-5.19, 9.06, 11.21], [-1.56, 1.29, 11.02], [-0.96, 5.48, 11.17], [-3.65, 6.89, 11.12], [-1.27, 10.69, 10.95], [0.78, 3.13, 11.2], [-2.25, 8.69, 11.4]]}, "notes_on_the_results": {"doubts": ["For S in place of Ir, with one Ir vacancy, at the interface: in this narrow cell it can travel through its periodic image, by a closed row of displaced atoms or by leaving a part of itself behind, which is no lone defect's route. Such forms, and the hops whose proposed paths do so, were set aside. ", "For S as an interstitial, or on a site beside an interstitial Ir atom, at the interface: at its highest point in either direction the two sides have sheared by 0.4 Å, which one defect couldn't do to a wide interface, so that barrier may depend on the cell's width."]}, "run_times": ["search for forms and paths on the learned potential PET-MAD, 54 runs (107 to 188 atoms): 2 to 4,782 s each on 8 vCPUs (AMD EPYC, AMD EPYC 9755, Intel Xeon).", "search for forms and paths on the learned potential PET-MAD, 4 runs (186 to 188 atoms): 64 to 12,510 s each on 16 vCPUs (AMD EPYC, AMD EPYC 9755, Intel Xeon).", "force constants on the learned potential PET-MAD, from which DFT's optimiser starts, 36 runs (186 to 188 atoms): 54 to 375 s each on 8 vCPUs (AMD EPYC, AMD EPYC 9755, Intel Xeon).", "r²SCAN relaxations of forms, paths and saddles in the DFT code, 57 runs (186 to 188 atoms): 12 to 459 s each on one H100.", "r²SCAN single point, with a search for lower electronic states, in the DFT code, 13 runs (108 to 188 atoms): 40 to 140 s each on one H100.", "PBEsol stresses of the perfect crystal, for its lattice, in the DFT code (1 atoms): 5 s on 16 vCPUs (AMD EPYC).", "PBEsol single point, with a search for lower electronic states, in the DFT code, 8 runs (107 to 188 atoms): 21 to 64 s each on one H100.", "RPBE stresses of the perfect crystal, for its lattice, in the DFT code (1 atoms): 5 s on 16 vCPUs (AMD EPYC).", "RPBE single point, with a search for lower electronic states, in the DFT code, 8 runs (107 to 188 atoms): 22 to 78 s each on one H100.", "r²SCAN single point, with a search for lower electronic states, in the DFT code, 2 runs (108 to 187 atoms): 49 to 92 s each on one H200.", "PBEsol single point, with a search for lower electronic states, in the DFT code, 2 runs (108 to 187 atoms): 20 to 44 s each on one H200.", "RPBE single point, with a search for lower electronic states, in the DFT code, 2 runs (108 to 187 atoms): 27 to 47 s each on one H200.", "r²SCAN relaxations of forms, paths and saddles in the DFT code, 10 runs (107 to 108 atoms): 375 to 4,251 s each on 8 vCPUs (AMD EPYC, Intel Xeon).", "r²SCAN single point, with a search for lower electronic states, in the DFT code, 3 runs (107 atoms): 384 to 700 s each on 16 vCPUs (AMD EPYC, AMD EPYC 9755)."]}